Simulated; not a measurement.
{"formula": "AgCuPd2F8", "space_group": "P-1", "property": "magnetic ground state among collinear orders", "method": {"name": "r²SCAN", "program": "dft", "known_error": "On oxides and halides that come out as metals without a U in our tests, it told rightly whether a magnet has a net moment or is an antiferromagnet in 25 of 44, and gave moments to 32 of 38 that have no magnetic order. Its competing phases and elements may have used one too. Put on one zero, their energies agreed within 0.13 meV per atom in nine of ten, but about one magnetic run in fifty ended in another state."}, "notes": ["The moments are spins alone, and a site's is that within a sphere whose radius is about 0.4 of its atom's shortest bond.", "A label such as Pd2 counts that element's sites, in the structure's order.", "Without a U, r²SCAN can turn an insulating oxide or halide with moments into a metal.", "r²SCAN can give a metal moments that are too large, or that the real one lacks, and can choose the wrong order."], "caution": "Some of these results are doubtful; see the notes after them.", "structure": {"cell": {"a": 4.73, "b": 7.054, "c": 9.58, "alpha": 86.97, "beta": 87.32, "gamma": 89.42}, "sites": [["Ag", "2i", 0.0195, 0.4991, 0.2136], ["Cu", "2i", 0.0261, 0.9902, 0.2697], ["Pd", "2i", 0.4726, 0.7887, 0.9671], ["Pd", "2i", 0.498, 0.2538, 0.4982], ["F", "2i", 0.194, 0.2255, 0.651], ["F", "2i", 0.2048, 0.9798, 0.8855], ["F", "2i", 0.21, 0.7384, 0.6521], ["F", "2i", 0.2526, 0.7773, 0.1463], ["F", "2i", 0.2654, 0.4045, 0.9626], ["F", "2i", 0.2766, 0.1944, 0.2049], ["F", "2i", 0.2831, 0.968, 0.4206], ["F", "2i", 0.3059, 0.4771, 0.4109]], "relaxed_in": "r²SCAN", "starting_structure": "a calculated one from the Alexandria database"}, "values": {"magnetic_order": "ferromagnetic", "kind_of_order_is_decided_in_this_method": true, "net_moment_μB_per_formula_unit": 2.0, "magnetisation_T": 0.15, "site_moments_μB": {"Ag": 0.09, "Cu": 0.73, "Pd2": 0.41, "Pd1": 0.18, "F7": 0.09, "F2": 0.06, "F8": 0.09, "F6": 0.06, "F1": 0.05}, "spin_polarisation_at_fermi_level_percent": -100, "whole_band_gap_of_the_insulating_spin_eV": 0.89, "list_of_orders_from_another_structure_or_filling": [{"order": "parallel spins", "energy_meV_per_magnetic_atom": 0}, {"order": "parallel spins on Cu", "energy_meV_per_magnetic_atom": 5.9}, {"order": "spins opposed in none of the Pd–Pd pairs at 3.41 Å, all of the Cu–Pd pairs at 3.59 Å, none at 3.73 Å and all at 4.05 Å", "energy_meV_per_magnetic_atom": 6.3}, {"order": "spins opposed in all of the Pd–Pd pairs at 3.41 Å, none of the Cu–Pd pairs at 3.59 Å, half at 3.73 Å and all at 4.05 Å", "energy_meV_per_magnetic_atom": 33}]}, "ground_state": {"method": "r²SCAN", "program": "dft", "energy_above_hull_meV_per_atom": 63}, "notes_on_the_results": {"notes": ["By their coarse meshes of k-points, the list's energies can be several meV off.", "The runs in the list of orders had another structure, spin state or filling of the orbitals than the ground state, so their energies don't measure the coupling of its spins.", "The polarisation is averaged over about 0.1 eV, and is negative since it favours the minority spin.", "The crystal's relaxation began in space group C2/m with 12 atoms in the primitive cell, and didn't keep that symmetry.", "This is the lowest state found from 15 collinear starts. The list's distances and energies, per magnetic atom, are from rougher runs with fewer k-points, on the structure to which parallel spins first relaxed. With the two compared states relaxed and with the full k-points, the best other state (spins opposed in all of the Pd–Pd pairs at 3.41 Å, all of Cu–Pd at 3.59 Å, half at 3.73 Å and none at 4.05 Å) lies 5.6 meV per magnetic atom higher. The list leaves out further states, from +8.0 up. The atoms that count as magnetic here are all of the Cu and half of the Pd.", "Parallel spins gain 36 meV per magnetic atom by a distortion that changes the crystal's symmetry, to which an opposed order led, and the comparison allows for that.", "It is a half-metal, with its gap in the majority spin."]}}